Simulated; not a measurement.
{"material": "amorphous SiO₂/largely crystalline HfO₂ with an oxide layer of 50% B and 50% Mo", "family": "dipole layers between amorphous silica and largely crystalline hafnia", "design": {"dopant": "Mo", "codopant": "B", "share": 50}, "added_cations_1e14_per_cm2": {"B": 3.63, "Mo": 3.63}, "method": "Learned potentials made this structure. NEP89 quenched the two films, and PET-MAD relaxed them, and then, with every mass set to 25 u, melted the middle of the stack at 5000 K, held it at 3200 K for 4.5 ps, cooled it to 1400 K in 9 ps and then to 100 K, and relaxed it. r²SCAN at 500 eV (PAW, Γ point, dipole correction) then relaxed it for up to 12 steps, towards 0.12 eV/Å. Atoms tagged 0 stayed where the potentials put them, and those tagged 2 moved as one body. The undoped stacks' and crystalline oxides' values were calculated beforehand in the DFT code, with the same PAW files. A threshold shift is the vacuum step of a blank, which is the same stack with a layer of HfO₂, less this stack's.", "check_against_measurements": "This method missed its check: for six elements, differences between mean shifts were 0.32 V off, where 0.25 was allowed and predicting no change gives 0.44. That supports a large change's direction, and not its size. The other quantities are unchecked. No measured shift was compared for B. No measured shift was compared for Mo.", "limits": "There is no silicon channel, gate metal or fixed charge, and the layer was put at the interface by hand. The potentials have no explicit long-range electrostatics. PET-MAD's energies favour large dipoles more than r²SCAN's do, so it probably exaggerates differences between layers. The slab's free faces can set its gap. The melt's height is fixed by an assumed volume for each oxide, which the added thickness mostly repeats.", "note": "This is one small glass. Its step scatters from glass to glass by 0.6 to 1.2 V, depending on the layer, so only the mean of many is a prediction. A state's shares are as the DFT code divides it among the atoms, and another division would give other shares.", "zero_of_the_shifts": "The blank only adds HfO₂ to HfO₂, which should shift nothing, yet its vacuum step lies 0.26 ± 0.05 V from that of the stack with no layer, for an unknown cause. So the zero of these shifts is unsure by about that much, and those from the blank were mostly more negative than the measured ones. This layer's mean shift is negative from the blank and positive from the stack with no layer, so the calculation doesn't show which way it moves a threshold.", "threshold_shift_of_all_cells_V": {"mean": -0.224, "standard_error": 0.072, "cells": 122, "mean_from_the_stack_with_no_layer": 0.048}, "r2SCAN": {"vacuum_step_hafnia_less_silica_eV": -1.154, "slab_gap_eV": 1.821, "highest_filled_state_shares": {"O": 0.96, "Si": 0.0, "Hf": 0.04, "Mo": 0.0, "B": 0.0}, "lowest_empty_state_shares": {"O": 0.35, "Si": 0.0, "Hf": 0.03, "Mo": 0.61, "B": 0.0}, "threshold_shift_V": -0.274, "largest_force_left_eV_per_angstrom": 0.096, "dopants": {"B": {"effective_coordination_number": 2.98, "oxygen_bond_angstrom": 1.362, "share_of_its_oxygens_on_Si": 0.36, "share_of_its_oxygens_on_Hf": 0.27}, "Mo": {"effective_coordination_number": 4.13, "oxygen_bond_angstrom": 1.81, "share_of_its_oxygens_on_Si": 0.0, "share_of_its_oxygens_on_Hf": 0.5}}, "Si_O_Si_bridges": 46, "oxygens_on_one_Si": 4, "O_O_bonds": 0}, "structure_from_the_learned_potentials": {"cell_angstrom": [10.5, 10.5, 30.0], "elements": "O Si Si Si O O O Si O O O Si Si O Si O Si Si Si O Si O O Si O O O Si Si O O O O O Si O O Si O O Si O O O O Si O O Si O O O O Si O Si O O O Si Si O O Si O O O O O O O O O O O O O O O Hf O O O Hf O O O Hf O O Hf O Hf O O O O Hf O O O Hf O O Hf O O Hf Hf Hf O O O Hf O Hf O O O O O Hf Hf Hf Hf O O O Hf Hf O O Hf O O O Hf Hf Hf O Hf O O O O Mo O O O O B O O B B O Mo O B O O O O Mo O Mo O O O O", "tags": "00111100000110111001000110100110001110100111110011010100111110001101111012212111111212121221211121122221122121122121221212122111122212221121222111111111111111111111111111", "positions_angstrom": [[3.377, 3.662, 6.02], [4.443, 4.417, 7.004], [7.224, 6.652, 9.18], [3.854, 0.888, 12.462], [7.009, 7.811, 12.183], [1.059, 6.371, 11.884], [4.053, 10.207, 8.469], [3.452, 9.07, 7.466], [10.32, 10.194, 5.834], [0.429, 7.787, 7.117], [9.6, 4.135, 7.332], [3.33, 8.733, 11.903], [4.819, 10.258, 9.885], [0.727, 4.237, 5.376], [4.632, 4.369, 12.671], [4.301, 0.918, 10.893], [0.59, 7.834, 11.319], [1.226, 7.245, 8.465], [0.24, 4.218, 8.45], [3.051, 4.725, 12.933], [5.361, 7.169, 6.948], [0.87, 9.965, 8.288], [9.397, 2.346, 5.343], [8.204, 8.498, 11.347], [0.786, 1.13, 10.183], [4.699, 8.564, 6.562], [8.268, 1.959, 10.404], [9.644, 3.925, 5.745], [10.428, 0.563, 8.964], [1.753, 8.948, 11.537], [9.042, 10.323, 9.322], [4.219, 6.012, 6.881], [7.773, 5.666, 7.976], [6.551, 6.678, 5.956], [1.437, 2.157, 11.264], [4.696, 3.639, 11.205], [9.98, 3.866, 9.823], [0.819, 9.331, 6.788], [5.396, 3.672, 13.892], [2.749, 7.837, 8.304], [1.814, 3.294, 6.223], [8.112, 7.867, 9.822], [2.398, 1.616, 12.446], [3.494, 2.797, 16.084], [5.379, 5.782, 12.582], [2.625, 5.98, 11.984], [6.019, 4.172, 6.611], [0.948, 5.666, 8.562], [7.821, 0.427, 10.187], [6.368, 0.135, 9.541], [9.992, 1.498, 7.71], [9.67, 8.207, 11.966], [1.41, 1.772, 5.812], [3.597, 4.092, 10.062], [2.364, 9.515, 6.338], [7.235, 5.285, 6.466], [3.383, 7.283, 12.561], [2.258, 3.222, 10.37], [0.426, 7.783, 9.739], [9.287, 3.046, 11.032], [6.812, 6.225, 12.084], [4.112, 3.984, 8.529], [5.928, 7.349, 8.476], [10.37, 1.303, 6.129], [6.933, 5.751, 10.515], [0.068, 2.679, 11.977], [1.483, 3.366, 7.821], [7.883, 10.072, 11.553], [4.403, 8.878, 10.67], [7.886, 5.71, 13.218], [3.18, 5.624, 10.476], [8.346, 4.826, 5.35], [8.551, 3.982, 20.286], [3.409, 5.348, 22.84], [10.407, 0.097, 22.837], [8.722, 1.574, 21.098], [6.907, 7.875, 22.649], [5.286, 8.156, 18.727], [0.091, 4.011, 18.803], [3.488, 8.197, 20.444], [5.009, 6.598, 20.838], [1.563, 1.418, 20.976], [5.167, 1.392, 20.869], [10.408, 3.874, 24.225], [1.677, 9.204, 20.88], [8.656, 2.58, 24.597], [1.275, 5.865, 17.089], [1.658, 1.211, 23.119], [5.114, 1.096, 17.597], [5.157, 7.833, 24.605], [3.409, 3.872, 24.222], [7.38, 9.476, 19.652], [5.16, 1.21, 23.119], [8.724, 7.173, 21.075], [1.501, 6.564, 21.004], [7.23, 6.306, 19.17], [3.406, 2.621, 22.636], [6.84, 7.846, 20.512], [5.184, 9.185, 21.012], [1.662, 5.02, 24.656], [3.408, 0.094, 22.834], [8.658, 6.466, 23.136], [1.657, 2.58, 24.59], [4.977, 1.432, 13.453], [1.631, 5.358, 19.253], [8.658, 10.277, 24.653], [10.409, 5.35, 22.844], [8.747, 5.102, 18.592], [10.407, 9.13, 24.232], [1.655, 0.131, 19.415], [6.377, 2.071, 15.28], [5.158, 2.579, 24.591], [10.4, 2.625, 22.638], [6.807, 2.378, 17.192], [5.158, 5.019, 24.655], [0.055, 7.894, 20.517], [10.399, 7.877, 22.65], [8.655, 7.834, 24.611], [3.506, 10.484, 15.792], [6.907, 2.623, 22.637], [3.455, 4.538, 19.036], [8.657, 1.213, 23.122], [7.021, 2.657, 20.57], [5.16, 6.462, 23.133], [6.909, 3.872, 24.224], [4.673, 8.563, 16.472], [5.364, 3.894, 20.509], [0.62, 5.58, 14.524], [5.617, 10.395, 19.442], [3.408, 9.128, 24.228], [6.91, 5.348, 22.841], [1.659, 10.275, 24.65], [10.371, 2.775, 20.518], [5.157, 10.275, 24.651], [1.655, 7.834, 24.603], [8.66, 5.021, 24.657], [5.322, 5.448, 19.061], [3.483, 2.987, 20.494], [6.908, 9.128, 24.231], [1.672, 3.921, 20.77], [1.658, 6.463, 23.133], [6.909, 0.095, 22.837], [3.406, 7.873, 22.648], [10.232, 6.58, 18.944], [2.542, 7.233, 18.858], [10.263, 1.661, 17.148], [0.462, 9.014, 18.693], [10.325, 1.31, 18.984], [2.962, 1.911, 18.836], [7.05, 1.463, 18.963], [5.59, 2.362, 14.231], [6.63, 4.097, 18.094], [0.597, 2.999, 15.98], [4.949, 7.642, 17.481], [8.405, 4.477, 13.171], [2.271, 8.564, 16.334], [10.222, 4.558, 15.486], [9.476, 0.425, 16.353], [3.504, 9.152, 16.187], [10.155, 7.904, 16.33], [1.539, 0.82, 17.203], [8.787, 2.83, 17.218], [8.277, 3.814, 12.003], [3.384, 1.404, 16.997], [4.925, 6.321, 17.288], [0.98, 7.656, 17.323], [9.104, 5.425, 16.579], [3.495, 9.915, 19.145], [9.006, 3.891, 14.263], [3.676, 9.87, 12.975]]}, "structure_after_r2SCAN": {"cell_angstrom": [10.5, 10.5, 30.0], "elements": "O Si Si Si O O O Si O O O Si Si O Si O Si Si Si O Si O O Si O O O Si Si O O O O O Si O O Si O O Si O O O O Si O O Si O O O O Si O Si O O O Si Si O O Si O O O O O O O O O O O O O O O Hf O O O Hf O O O Hf O O Hf O Hf O O O O Hf O O O Hf O O Hf O O Hf Hf Hf O O O Hf O Hf O O O O O Hf Hf Hf Hf O O O Hf Hf O O Hf O O O Hf Hf Hf O Hf O O O O Mo O O O O B O O B B O Mo O B O O O O Mo O Mo O O O O", "tags": "00111100000110111001000110100110001110100111110011010100111110001101111012212111111212121221211121122221122121122121221212122111122212221121222111111111111111111111111111", "positions_angstrom": [[3.377, 3.662, 6.02], [4.443, 4.417, 7.004], [7.233, 6.66, 9.178], [3.845, 0.865, 12.494], [7.032, 7.823, 12.176], [1.066, 6.402, 11.932], [4.053, 10.207, 8.469], [3.452, 9.07, 7.466], [10.32, 10.194, 5.834], [0.429, 7.787, 7.117], [9.6, 4.135, 7.332], [3.375, 8.721, 11.889], [4.829, 10.277, 9.884], [0.727, 4.237, 5.376], [4.652, 4.384, 12.688], [4.328, 0.915, 10.93], [0.612, 7.856, 11.327], [1.226, 7.245, 8.465], [0.24, 4.218, 8.45], [3.069, 4.743, 12.939], [5.361, 7.169, 6.948], [0.87, 9.965, 8.288], [9.397, 2.346, 5.343], [8.21, 8.524, 11.332], [0.788, 1.112, 10.187], [4.699, 8.564, 6.562], [8.267, 1.99, 10.434], [9.644, 3.925, 5.745], [10.428, 0.563, 8.964], [1.799, 8.946, 11.525], [9.035, 10.348, 9.332], [4.219, 6.012, 6.881], [7.773, 5.666, 7.976], [6.551, 6.678, 5.956], [1.447, 2.133, 11.264], [4.712, 3.66, 11.215], [9.982, 3.876, 9.831], [0.819, 9.331, 6.788], [5.357, 3.675, 13.937], [2.749, 7.837, 8.304], [1.814, 3.294, 6.223], [8.113, 7.894, 9.805], [2.377, 1.558, 12.45], [3.243, 2.688, 16.322], [5.448, 5.765, 12.603], [2.627, 5.982, 11.984], [6.019, 4.172, 6.611], [0.948, 5.666, 8.562], [7.816, 0.467, 10.186], [6.367, 0.184, 9.525], [9.992, 1.498, 7.71], [9.688, 8.267, 11.943], [1.41, 1.772, 5.812], [3.605, 4.082, 10.068], [2.364, 9.515, 6.338], [7.235, 5.285, 6.466], [3.436, 7.266, 12.526], [2.292, 3.175, 10.369], [0.438, 7.776, 9.748], [9.3, 3.069, 11.061], [6.869, 6.233, 12.096], [4.112, 3.984, 8.529], [5.928, 7.349, 8.476], [10.37, 1.303, 6.129], [6.991, 5.758, 10.524], [0.095, 2.685, 11.975], [1.483, 3.366, 7.821], [7.859, 10.092, 11.537], [4.447, 8.886, 10.66], [7.969, 5.755, 13.22], [3.147, 5.604, 10.47], [8.346, 4.826, 5.35], [8.222, 3.884, 20.486], [3.092, 5.25, 23.076], [10.091, -0.001, 23.073], [8.416, 1.477, 21.323], [6.591, 7.777, 22.886], [4.943, 8.006, 18.942], [-0.236, 3.935, 19.047], [3.164, 8.092, 20.678], [4.691, 6.501, 21.07], [1.258, 1.326, 21.192], [4.85, 1.293, 21.112], [10.092, 3.776, 24.462], [1.356, 9.118, 21.102], [8.34, 2.482, 24.833], [0.906, 5.757, 17.316], [1.341, 1.113, 23.356], [4.847, 0.909, 17.746], [4.841, 7.735, 24.842], [3.092, 3.775, 24.459], [7.046, 9.364, 19.842], [4.843, 1.112, 23.356], [8.407, 7.076, 21.301], [1.171, 6.469, 21.238], [6.913, 6.196, 19.407], [3.09, 2.524, 22.873], [6.522, 7.744, 20.74], [4.865, 9.084, 21.223], [1.345, 4.922, 24.893], [3.091, -0.003, 23.07], [8.342, 6.368, 23.373], [1.341, 2.482, 24.827], [4.877, 1.443, 13.554], [1.32, 5.254, 19.49], [8.342, 10.179, 24.89], [10.092, 5.252, 23.08], [8.428, 5.02, 18.803], [10.091, 9.032, 24.469], [1.352, 0.036, 19.642], [6.127, 2.092, 15.48], [4.842, 2.481, 24.828], [10.084, 2.528, 22.875], [6.491, 2.293, 17.412], [4.842, 4.921, 24.892], [-0.264, 7.799, 20.76], [10.083, 7.779, 22.887], [8.339, 7.736, 24.848], [3.17, 10.37, 15.995], [6.59, 2.525, 22.874], [3.135, 4.441, 19.275], [8.341, 1.115, 23.359], [6.704, 2.559, 20.817], [4.844, 6.364, 23.37], [6.593, 3.774, 24.461], [4.312, 8.449, 16.696], [5.06, 3.803, 20.72], [0.464, 5.68, 14.784], [5.295, 10.297, 19.664], [3.092, 9.03, 24.465], [6.594, 5.25, 23.078], [1.343, 10.178, 24.887], [10.052, 2.684, 20.754], [4.84, 10.177, 24.888], [1.339, 7.736, 24.84], [8.343, 4.923, 24.894], [4.996, 5.367, 19.268], [3.184, 2.894, 20.734], [6.592, 9.03, 24.468], [1.361, 3.823, 21.001], [1.342, 6.365, 23.37], [6.592, -0.003, 23.073], [3.089, 7.775, 22.885], [9.902, 6.512, 19.16], [2.214, 7.126, 19.088], [10.003, 1.634, 17.354], [0.136, 8.923, 18.917], [10.04, 1.245, 19.184], [2.741, 1.805, 19.055], [6.695, 1.391, 19.199], [5.458, 2.379, 14.351], [6.29, 4.012, 18.267], [0.349, 3.012, 16.262], [4.605, 7.513, 17.686], [8.447, 4.499, 13.25], [1.916, 8.466, 16.593], [10.076, 4.626, 15.731], [9.29, 0.399, 16.487], [3.149, 9.045, 16.417], [9.806, 7.81, 16.553], [1.256, 0.748, 17.436], [8.477, 2.701, 17.462], [8.332, 3.798, 12.098], [3.114, 1.283, 17.219], [4.598, 6.192, 17.474], [0.608, 7.576, 17.572], [8.797, 5.328, 16.775], [3.176, 9.805, 19.36], [8.968, 3.946, 14.396], [3.719, 9.836, 12.982]]}, "run_times": ["melt and quench of 2 cells with the learned potential PET-MAD, 64 runs (170 atoms): 2,168 to 5,358 s each on 4 vCPUs (AMD EPYC, Intel Xeon).", "r²SCAN relaxation, 128 runs (170 atoms): 112 to 1,341 s each on 16 vCPUs (AMD EPYC, Intel Xeon).", "HSE06 single point, 4 runs (170 atoms): 652 to 922 s each on 16 vCPUs (AMD EPYC, Intel Xeon)."]}